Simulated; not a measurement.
{"formula": "BaLaAuS3", "space_group": "Cmcm", "property": "Mössbauer parameters", "of": {"nucleus": "197Au"}, "method": {"name": "r²SCAN+rVV10", "program": "dft", "known_error": "Those of linear gold(I) were 11 to 38% too small, and those of square-planar gold(III) up to 1.9 mm/s off, most of all where the measured one is near zero."}, "notes": ["Spin–orbit coupling is left out, which can move the gradients at and beside Au. In our tests it moved some heavy elements' by next to nothing, and Bi's in Bi₂Se₃ by over half.", "The remaining notes are on the crystal's structure and ground state.", "The gap in r²SCAN+rVV10 is typically 20 to 30% too narrow, by our tests."], "structure": {"cell": {"a": 4.206, "b": 13.653, "c": 10.687}, "sites": [["Ba", "4c", 0, 0.2531, 0.25], ["La", "4a", 0, 0, 0], ["Au", "4c", 0, 0.5342, 0.25], ["S", "4c", 0, 0.9215, 0.25], ["S", "8f", 0, 0.3591, 0.5608]], "relaxed_in": "r²SCAN+rVV10", "starting_structure": "a calculated one, made by putting other elements into a structure from the Materials Project or the Crystallography Open Database and relaxing it with the learned potential PET-OMat"}, "values": {"sites": {"Au": {"isomer_shift_mm_per_s": null, "quadrupole_splitting_mm_per_s": -1.45, "Vzz_1e21_V_per_m2": -12.6, "asymmetry": 0.72, "Vzz_axis": "along c"}}}, "ground_state": {"method": "r²SCAN+rVV10", "program": "dft", "energy_above_hull_meV_per_atom": 27, "magnetic_order": "none"}, "notes_on_the_results": {"notes": ["The parameters are for atoms at rest. Velocities are for the γ ray of 77.3 keV. The splitting has the sign of eQVzz, for the ground level's tabulated quadrupole moment Q of +547 mb (Stone, IAEA, INDC(NDS)-0833, 2021).", "At Au the isomer shift comes out as −1.19 mm/s.", "By Löwdin's projections in the DFT code, Au's d orbitals hold 9.68 electrons, and dxy + dx²−y² − (dxz + dyz)/2 − dz² is +0.03, with z along the axis of Vzz. These counts move charge from anions to cations, so they compare only between sites with like neighbours, and to about 0.03 electron. A positive imbalance makes Vzz more positive, but uneven p orbitals, which aren't counted, often outweigh it.", "The isomer shift is against a source in Pt, from the density at the nucleus by a straight line that is fitted to the measured shifts of 12 sites. It misses those by nearly a fifth of their range, so the shift isn't given as a value."]}, "run_times": {"this_property": ["r²SCAN+rVV10 single point with electric field gradients (12 atoms, 144 k-points): 33 s on 4 vCPUs (Intel Xeon).", "r²SCAN+rVV10 single point (12 atoms, 144 k-points): 37 s on 4 vCPUs (AMD EPYC).", "Together these used 4.7 vCPU-minutes."]}}